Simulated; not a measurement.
{"formula": "InSnSe3", "space_group": "P-1", "property": "Seebeck coefficient against doping and temperature", "of": {"carriers": "electrons"}, "method": {"name": "Boltzmann equation at a constant relaxation time, on HSE06's bands with spin–orbit coupling, as our own script fitted them to its levels and r²SCAN's", "program": "The DFT code and BoltzTraP2 26.3.1", "known_error": "In our tests on five undoped semimetals at 300 K, it had the wrong sign in two, and missed the measured coefficients by 8 to 79 μV/K, while it gave another, Fe₂VAl, a false gap of about 1 eV. In later tests with the DFT code on ScAs and WSi₂, whose bands overlap by over 1 eV, it had the right signs, and missed their small coefficients by up to 7 μV/K. Our only test on a doped crystal whose bands overlap by over 0.1 eV in r²SCAN was Cu₃SbSe₄, which is really a semiconductor, and there it missed measured coefficients by up to 370 μV/K."}, "notes": ["Each mass is that of one parabolic band with as many electrons and the same conductivity or Seebeck coefficient. Those are of the electrons alone, and count the undoped crystal's own among them.", "The values without an axis are for grains of all orientations side by side. In so low a symmetry the axes are the conductivity's principal ones, which are found anew at each doping and temperature.", "While one sign of carrier conducts, the coefficient depends on how the relaxation time changes with energy, and not on its length. The second set of values has scattering in proportion to the density of states, which in doped crystals missed measurements by more, nearly always falling short, and sometimes had the wrong sign. Among undoped semimetals it had the measured sign in CoSi, NbP, NbAs, TaAs and ScAs, but on r²SCAN's bands not in Fe₂VAl.", "Doping only moves the Fermi level in the static crystal's bands, which is crude at 10²¹ per cm³. Phonon drag and polarons are left out, and whether the crystal can be so doped or so heated isn't calculated."], "caution": "Some of these results are doubtful; see the notes after them.", "structure": {"cell": {"a": 6.112, "b": 6.904, "c": 7.627, "alpha": 106.95, "beta": 90.55, "gamma": 115.24}, "sites": [["In", "2i", 0.2579, 0.1628, 0.4046], ["Sn", "2i", 0.4007, 0.174, 0.9069], ["Se", "2i", 0.1736, 0.8483, 0.069], ["Se", "2i", 0.188, 0.8536, 0.5748], ["Se", "2i", 0.5093, 0.4976, 0.2616]], "relaxed_in": "r²SCAN+rVV10", "starting_structure": "a calculated one from the Alexandria database"}, "values": {"net_doping_per_cm3": [1e+18, 1e+19, 1e+20, 1e+21], "seebeck_coefficient_microvolt_per_K": {"300 K": [3, 3, 3, -2], "600 K": [4, 4, 4, -4], "900 K": [4, 4, 3, -6]}, "seebeck_coefficient_with_scattering_by_density_of_states_microvolt_per_K": {"300 K": [14, 13, 10, -29], "600 K": [14, 13, 9, -30], "900 K": [11, 11, 7, -30]}, "seebeck_coefficient_by_axis_microvolt_per_K": {"best conducting": {"300 K": [1, 1, 1, -5], "600 K": [1, 1, 0, -11], "900 K": [-1, -1, -2, -15]}, "second": {"300 K": [5, 5, 6, 10], "600 K": [8, 8, 10, 18], "900 K": [13, 13, 14, 24]}, "third": {"300 K": [8, 8, 8, 5], "600 K": [16, 16, 16, 14], "900 K": [23, 23, 24, 24]}}, "conductivity_over_relaxation_time_1e18_per_ohm_m_s": {"300 K": [89, 89, 88, 85], "600 K": [89, 89, 88, 88], "900 K": [90, 90, 90, 90]}, "conductivity_over_relaxation_time_by_axis_1e18_per_ohm_m_s": {"best conducting": {"300 K": [190, 190, 190, 190], "600 K": [200, 200, 200, 200], "900 K": [200, 200, 200, 210]}, "second": {"300 K": [41, 41, 41, 35], "600 K": [40, 40, 39, 35], "900 K": [39, 39, 38, 34]}, "third": {"300 K": [30, 30, 30, 26], "600 K": [30, 30, 30, 27], "900 K": [31, 31, 30, 26]}}, "undoped_seebeck_coefficient_microvolt_per_K": {"300 K": 3, "600 K": 4, "900 K": 4}, "undoped_seebeck_coefficient_with_scattering_by_density_of_states_microvolt_per_K": {"300 K": 14, "600 K": 14, "900 K": 11}, "undoped_seebeck_coefficient_by_axis_microvolt_per_K": {"best conducting": {"300 K": 1, "600 K": 1, "900 K": -1}, "second": {"300 K": 5, "600 K": 8, "900 K": 13}, "third": {"300 K": 8, "600 K": 16, "900 K": 23}}, "undoped_conductivity_over_relaxation_time_1e18_per_ohm_m_s": {"300 K": 89, "600 K": 89, "900 K": 90}, "undoped_conductivity_over_relaxation_time_by_axis_1e18_per_ohm_m_s": {"best conducting": {"300 K": 190, "600 K": 200, "900 K": 200}, "second": {"300 K": 41, "600 K": 40, "900 K": 39}, "third": {"300 K": 30, "600 K": 30, "900 K": 31}}, "undoped_carriers_of_each_sign_per_cm3": {"300 K": 6.3e+20, "600 K": 6.5e+20, "900 K": 7e+20}, "fermi_level_above_the_conduction_band_bottom_eV": {"300 K": [0.9, 0.9, 0.91, 1.02], "600 K": [0.9, 0.9, 0.91, 1.03], "900 K": [0.89, 0.9, 0.91, 1.04]}, "conductivity_mass_in_electron_masses": {"300 K": [0.38, 0.38, 0.39, 0.46], "600 K": [0.39, 0.39, 0.4, 0.48], "900 K": [0.41, 0.41, 0.42, 0.5]}, "seebeck_mass_in_electron_masses": {"300 K": [0.73, 0.73, 0.73, 0.67], "600 K": [0.67, 0.67, 0.68, 0.65], "900 K": [0.62, 0.62, 0.62, 0.6]}, "highest_power_factor_over_relaxation_time_1e10_W_per_m_K2_s": {"300 K": 0.031, "600 K": 0.17, "900 K": 0.33}, "doping_at_that_power_factor_per_cm3": {"300 K": 1e+21, "600 K": 1e+21, "900 K": 1e+21}, "seebeck_coefficient_at_that_power_factor_microvolt_per_K": {"300 K": -2, "600 K": -4, "900 K": -6}, "overlap_of_these_bands_eV": 1.23}, "ground_state": {"method": "r²SCAN+rVV10", "program": "dft", "energy_above_hull_meV_per_atom": 65, "magnetic_order": "none"}, "notes_on_the_results": {"notes": ["The bands are r²SCAN's, corrected by a fit to HSE06's own levels at 40 k-points. Near the edges the fit misses a point that is left out of it by about 5 meV, on average.", "The bands have an overlap of 1.23 eV, against an overlap of 1.19 eV in r²SCAN with spin–orbit coupling. A narrow gap or an overlap can change much with the method, and these results with it. HSE06 was made self-consistent on a thin k-mesh, which can widen a narrow gap by about 0.05 eV.", "Within 0.3 eV of their bottom, the conduction bands have minima at Γ (one valley).", "BoltzTraP2 interpolated the bands from 623 k-points that symmetry leaves distinct, and misses further points in and around the overlap by about 3 meV.", "If the real crystal has a gap, even HSE06 may leave it too narrow or closed, since the structure was relaxed without one, which can move the bonds that set it.", "The undoped crystal's own electrons and holes change the coefficient by 10 μV/K or more up to 10²¹ per cm³ at 300 K, up to 10²¹ at 600 K and up to 10²¹ at 900 K, and the second set's often at heavier doping and lower temperature too. Those values, of which some even have their sign reversed, hang on the overlap, and on giving electrons and holes the same relaxation time.", "The undoped values hang on the overlap, and the coefficient above all on the assumption that electrons and holes have the same relaxation time.", "The highest power factor is sought among the dopings of 10¹⁷ to 10²¹ per cm³ that give the coefficient the carriers' own sign, and leave the Fermi level within 0.5 eV of the overlap. At 300, 600 and 900 K it is still rising at one of those limits. At 300, 600 and 900 K its coefficient is under 100 μV/K in size, so the carriers' own conduction of heat would leave a poor thermoelectric."]}, "run_times": {"this_property": ["r²SCAN single point (10 atoms, 48 k-points): 30 s on 4 vCPUs (AMD EPYC).", "r²SCAN single point (10 atoms, 336 k-points): 22 s on 16 vCPUs (AMD EPYC).", "r²SCAN single point with band energies (10 atoms, 192 k-points, bands at 454 k-points): 29 s on 16 vCPUs (AMD EPYC).", "r²SCAN+SOC single point with band energies, 9 runs (10 atoms, 210 k-points): from 28 s (bands at 10 k-points) to 2.2 min (bands at 100 k-points) on 16 vCPUs, summing to 9.8 min.", "Gaussian-process model of a hybrid's correction to the bands, 3 runs: 1 s each on 4 vCPUs (Intel Xeon), summing to 3 s.", "HSE06+SOC single point with band energies, 3 runs (10 atoms, 18 k-points, light settings): from 77 s (bands at 12 k-points) to 2.7 min (bands at 9 k-points) on 16 vCPUs, summing to 6.7 min.", "BoltzTraP2, band interpolation and Boltzmann transport (10 atoms, 9 bands, 623 irreducible k-points): 8 s on 4 vCPUs (Intel Xeon).", "BoltzTraP2, band interpolation and search for valleys (10 atoms, 9 bands, 623 irreducible k-points): 6 s on 4 vCPUs (Intel Xeon).", "Together these used 4.7 vCPU-hours."]}}